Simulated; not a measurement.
{"formula": "C3H9SBr", "space_group": "P2_1/m", "property": "spin–orbit splittings at the band edges", "method": {"name": "r²SCAN with spin–orbit coupling", "program": "dft", "known_error": "In our tests on 11 semiconductors with no atom heavier than tellurium, r²SCAN's split-off energies were typically 5% under the measured ones (in Carrier and Wei, arXiv:cond-mat/0403409), while its gaps are usually too narrow, and its spin splittings have had only one test against measurement (Sakano et al., arXiv:1205.3005)."}, "notes": ["The bands, and so the gap, were made self-consistent with spin–orbit coupling, with no atom moved.", "The crystal has an inversion, which with time reversal keeps every level twofold, so no band's spins are split.", "Coordinates of k are in the reciprocal axes of the conventional cell.", "The remaining notes are on the crystal's structure and ground state.", "In a crystal of molecules, the gap in r²SCAN+rVV10 was typically 35 to 45% narrower than by G₀W₀ in our tests."], "values": {"r²SCAN_gap_without_the_coupling_eV": 4.59, "r²SCAN_gap_with_the_coupling_eV": 4.5, "valence_top_at": "near k = (0.5, 0.33, 0)", "conduction_bottom_at": "zone-boundary point k = (0, 0, 0.5)", "valence_spin_splitting_meV": 0, "valence_spin_splitting_coefficient_α_eV_Å": 0, "conduction_spin_splitting_meV": 0, "conduction_spin_splitting_coefficient_α_eV_Å": 0}, "structure": {"cell": {"a": 5.593, "b": 7.552, "c": 6.85, "beta": 87.28}, "sites": [["C", "2e", 0.2048, 0.25, 0.3694], ["C", "4f", 0.1758, 0.5668, 0.7763], ["H", "2e", 0.0921, 0.25, 0.5037], ["H", "4f", 0.0643, 0.0519, 0.7823], ["H", "4f", 0.3143, 0.1307, 0.3574], ["H", "4f", 0.2572, 0.5874, 0.6301], ["H", "4f", 0.3088, 0.5624, 0.8873], ["S", "2e", 1.0171, 0.25, 0.1648], ["Br", "2e", 0.6499, 0.25, 0.7435]], "relaxed_in": "r²SCAN+rVV10", "starting_structure": "a measured one from the Crystallography Open Database"}, "ground_state": {"method": "r²SCAN+rVV10", "program": "dft", "energy_above_hull_meV_per_atom": 6, "magnetic_order": "none"}, "notes_on_the_results": {"notes": ["Without the coupling, neither edge is a threefold level that lies clear of the other bands, so no split-off energy is given.", "The remaining notes are on the crystal's structure and ground state.", "Its volume ends 7% smaller than in the measured structure from which it began. The calculation leaves out thermal and zero-point expansion."]}, "run_times": {"this_property": ["r²SCAN single point (28 atoms, 36 k-points): 7 s on 4 vCPUs (AMD EPYC).", "r²SCAN single point (28 atoms, 144 k-points): 8 s on 16 vCPUs (AMD EPYC).", "r²SCAN single point with band energies, 2 runs (28 atoms, 36 k-points): 5 s (bands at 31 k-points) and 7 s (bands at 100 k-points) on 16 vCPUs (AMD EPYC).", "r²SCAN+SOC single point with band energies (28 atoms, 36 k-points, with a search for the band edges over many further k-points): 13 s on 16 vCPUs (AMD EPYC).", "Together these used 9.3 vCPU-minutes."]}}